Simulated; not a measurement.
{"formula": "Pb3SnI2Br6", "space_group": "C2/m", "property": "Bader charges", "method": {"name": "r²SCAN+rVV10, with Bader's analysis of the density", "program": "our DFT code", "known_error": "In our tests on over 100 crystals, our DFT code's and VASP's mean charges of an element differed by 0.01 e in the median, and by about 0.3 e at most, in perchlorates, where our DFT code's match a calculation with all the electrons."}, "notes": ["A Bader charge is not an oxidation state: in a salt it's usually smaller, and in an alloy it also counts how the atoms share the space.", "Our own script averages the atoms' charges, and gives any maximum of the density on a bond between two like atoms of a non-metal or metalloid to those atoms.", "The values leave out spin–orbit coupling.", "The remaining notes are on the crystal's structure and ground state.", "Without spin–orbit coupling, the gap in r²SCAN+rVV10 of a halide of Tl or Pb is typically about 10% too narrow.", "With spin–orbit coupling a gap in r²SCAN+rVV10 is usually too narrow, so it needn't be nearer the real one than the gap without."], "values": {"mean_charges_e": {"Pb": 1.14, "Sn": 1.21, "I": -0.49, "Br": -0.61}, "mean_basin_volumes_Å3": {"Pb": 25.9, "Sn": 23.8, "I": 50.6, "Br": 41.1}}, "structure": {"cell": {"a": 15.341, "b": 8.689, "c": 6.849, "beta": 93.51}, "sites": [["Pb", "2a", 0, 0, 0], ["Pb", "4f", 0.25, 0.25, 0.5], ["Sn", "2d", 0, 0.5, 0.5], ["I", "4i", 0.1798, 0, 0.7924], ["Br", "4i", 0.3315, 0, 0.2607], ["Br", "8j", 0.0779, 0.2574, 0.2539]], "relaxed_in": "r²SCAN+rVV10", "starting_structure": "a calculated one from the Alexandria database"}, "ground_state": {"method": "r²SCAN+rVV10", "program": "our DFT code", "energy_above_hull_meV_per_atom": 62, "magnetic_order": "none"}, "run_times": {"this_property": ["Our DFT code, r²SCAN+rVV10 single point with Bader charges (12 atoms, 90 k-points): 17 s on 16 vCPUs (Intel Xeon)."]}}